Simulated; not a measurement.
{"formula": "Y2ScTe4", "space_group": "C2/m", "property": "electric field gradients and quadrupole couplings", "method": {"name": "r²SCAN+rVV10", "program": "dft", "known_error": "In our tests on 74 crystals, none a known magnet or with a U, 83 quadrupole couplings lay typically 10% from the measured ones, but small ones can be far off, and in four salts with nearly degenerate d orbitals Fe's Mössbauer splittings were mostly 1.6 to 3 times too large."}, "notes": ["The gradients are for atoms at rest. Vzz is the tensor's principal value of largest size. A coupling is the size of eQVzz/h, for the isotope's tabulated quadrupole moment Q (Stone, IAEA, INDC(NDS)-0833, 2021). A site's number counts its element's sites in the structure's order.", "Spin–orbit coupling is left out, which can move the gradients at and beside Te. In our tests it moved some heavy elements' by next to nothing, and Bi's in Bi₂Se₃ by over half.", "The gradients are those of the magnetic state, whose order, uneven filling of the orbitals or slight distortion can give a site a gradient or an asymmetry that the structure's symmetry forbids. Where it makes a site's atoms differ, the largest is given. An NQR line leaves out the hyperfine field of that order, which would split it."], "caution": "Some of these results are doubtful; see the notes after them.", "structure": {"cell": {"a": 15.623, "b": 4.276, "c": 7.52, "beta": 118.29}, "sites": [["Y", "4i", 0.2581, 0, 0.2726], ["Sc", "2a", 0, 0, 0], ["Te", "4i", 0.1132, 0, 0.4401], ["Te", "4i", 0.3761, 0, 0.036]], "relaxed_in": "r²SCAN+rVV10", "starting_structure": "a calculated one from the Alexandria database"}, "values": {"sites": {"Y": {"Vzz_1e21_V_per_m2": -2.6, "asymmetry": 0.01}, "Sc": {"Vzz_1e21_V_per_m2": -2.72, "asymmetry": 0.52, "Vzz_axis": "at 48° to its shortest bond (to Te)", "isotope": "45Sc", "quadrupole_coupling_size_MHz": 14.5, "highest_NQR_line_MHz": 3.01}, "Te1": {"Vzz_1e21_V_per_m2": -6.22, "asymmetry": 0.6}, "Te2": {"Vzz_1e21_V_per_m2": -7.59, "asymmetry": 0.19}}}, "ground_state": {"method": "r²SCAN+rVV10", "program": "dft", "energy_above_hull_meV_per_atom": 23, "magnetic_order": "antiferromagnetic"}, "notes_on_the_results": {"notes": ["At Y, Te1 and Te2, a coarser mesh of k-points may change the gradient by up to a quarter, or by 0.04 × 10²¹ V/m² where it is small.", "The remaining notes are on the crystal's structure and ground state.", "DFT often gives a metal weak moments that the real one lacks, so this one's may not be real."]}, "run_times": {"this_property": ["r²SCAN+rVV10 single point with electric field gradients, 2 runs (14 atoms, spin-polarised): 87 s (225 k-points) and 2.8 min (480 k-points) on 16 vCPUs (AMD EPYC)."]}}